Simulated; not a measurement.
{"formula": "MnBrF", "space_group": "P2_1/m", "property": "refractive index and optical absorption", "method": {"name": "r²SCAN+U+rVV10 by independent particles, moved to HSE06's gap, without excitons, local fields, phonons or spin–orbit coupling", "program": "dft", "known_error": "We have no test on magnets, and in our tests on 54 other crystals with direct gaps over 1.2 eV, it missed the refractive index measured below the gap by 3% on average."}, "notes": ["In a magnet one shift for all transitions is crude, and those within an ion's own shell, which colour many such crystals, are missing. Local fields would lower the index and the absorption most for light polarised perpendicular to its layers. In our tests on four layered semiconductors, that index less the one within the layers was 0.2 to 0.6 too high, so a large birefringence may be half the real one, and a small one many times too small or of the wrong sign.", "The onsets share the error of HSE06's gap. We have no test on such salts of divalent manganese, and in our tests on ten ionic halides without moments, to which it gave 4 to 6 eV, HSE06 was 1.1 to 2.6 eV narrower than the measured band gap.", "The remaining notes are on the crystal's structure and ground state.", "In our tests on five chlorides and bromides, the gap in r²SCAN with a U was up to 1.5 eV too narrow. We have tested no fluoride, whose gap may be several eV too narrow.", "r²SCAN+U+rVV10 can choose the wrong magnetic order, or give one to a crystal that really has none."], "structure": {"cell": {"a": 5.931, "b": 3.627, "c": 6.157, "beta": 111}, "sites": [["Mn", "2e", 0.2357, 0.25, 0.4943], ["Br", "2e", 0.6827, 0.25, 0.7953], ["F", "2e", 0.8545, 0.25, 0.3674]], "relaxed_in": "r²SCAN+U+rVV10 (U = 1.7 eV on Mn)", "starting_structure": "a calculated one from the Alexandria database"}, "values": {"refractive_index_at_long_wavelengths": 1.77, "electronic_permittivity": 3.14, "refractive_index_at_589_nm": 1.8, "refractive_index_at_589_nm_by_polarisation": {"at 32° from c": 1.77, "at 53° from a": 1.81, "along b": 1.82}, "birefringence_at_long_wavelengths": 0.042, "birefringence_at_589_nm": 0.047, "abbe_number": 36, "onset_of_direct_absorption_at_1_per_μm_eV": 5.11, "onset_above_band_gap_eV": 0.56, "onset_of_direct_absorption_at_10_per_μm_eV": 5.68, "direct_absorption_at_589_nm_per_μm": 0, "efficiency_of_an_ideal_solar_cell_0.5_μm_thick_by_direct_absorption_percent": 0.0}, "ground_state": {"method": "r²SCAN+U+rVV10", "program": "dft", "energy_above_hull_meV_per_atom": 55, "magnetic_order": "antiferromagnetic"}, "notes_on_the_results": {"notes": ["Every transition is moved up by 0.82 eV, which makes the least direct gap 4.57 eV, as in HSE06. That is also its band gap, to within 0.02 eV.", "The transition across r²SCAN+U+rVV10's least direct gap is weak: its Kane energy 2|p|²/m is 0.51 eV, as a mean over polarisations. That is summed over the 2 transitions within about 0.03 eV of the lowest. The first transition at that point whose mean Kane energy is 1 eV or more lies 0.84 eV higher.", "Direct absorption that is under 1 per μm, but can still matter in a thick piece, begins at the least direct gap of 4.57 eV.", "Some polarisation reaches 1 per μm at 4.66 eV, and at 5.49 eV all of them do, a spread of 0.82 eV. The first polarisation lies along b and the last at 24° from a, 90° apart. In between, the strongest absorption falls back to 1.9 per μm, at 5.30 eV.", "Up to 12 eV, the mean ε₂, smoothed by 0.1 eV, has 5 peaks, of which the lowest in energy and the most prominent are 1.9 at 6.3 eV, 3.8 at 8.2 eV, 4.0 at 9.4 eV and 4.1 at 10.8 eV."]}, "run_times": {"this_property": ["HSE06 single point with band energies (12 atoms, 30 k-points, bands at 8 k-points, spin-polarised): 41 s on 16 vCPUs (AMD EPYC).", "r²SCAN+U+rVV10 single point with independent-particle optics (12 atoms, 168 k-points, 42-point k-mesh for the optics, 126 bands, k·p interpolation between the k-points, spin-polarised): 29 s on 16 vCPUs (AMD EPYC).", "r²SCAN+U+rVV10 single point with independent-particle optics (12 atoms, 168 k-points, 1 k-point for the optics, 46 empty bands, spin-polarised): 42 s on 16 vCPUs (Intel Xeon).", "Together these used 30 vCPU-minutes."]}}